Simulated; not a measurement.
{"material": "amorphous Ti₀.₉Sc₀.₁O₁.₉₅ on monolayer MoTe₂", "family": "amorphous insulators on monolayer channels", "design": {"channel": "MoTe2", "host": "Ti", "guest": "Sc", "share": 0.1, "nitrogen": 0}, "what": "one periodic stack of amorphous Ti₀.₉Sc₀.₁O₁.₉₅ and monolayer MoTe₂, with two interfaces", "formula": "Mo12Sc4Ti40H8O90Te24", "method": "A stack is periodic, with one perfect trigonal prismatic sheet of 12 formula units between the two faces of a film of the insulator. The film was melted and quenched alone by the learned potential PET-MAD, with every mass set to 25 u, and four hydrogens on each face, which extra anions balance (two H₂O in an oxide). Restraints kept it within 21 Å, the anions apart, and each hydrogen on an anion near its face. That potential, with D3's dispersion, laid the sheet on the film and set the stack's height. Then r²SCAN+rVV10 relaxed its atoms for up to about eight steps at Γ, and r²SCAN at one other k-point lined up the sheet and the film's middle by the potentials at their atoms. The insulator's edges are medians over 6 cells of the glass alone, which PET-MAD quenched and r²SCAN relaxed. They are from PBE0 with 1/ε∞ of exact exchange, in one snapshot of PET-MAD's zero-point and 300 K vibrations. The sheet is cut from the 2H crystal, as r²SCAN+rVV10 relaxes that. Its edges are the free sheet's in HSE06, each moved as spin–orbit coupling moves r²SCAN's. The code is our DFT code, but for the crystal, the spin–orbit shifts and the glass's ε∞, which are VASP's.", "check_against_measurements": {"summary": "This method failed its check, against 20 barriers for holes by photoemission on MoS₂ and WS₂ of one or more layers. A change of insulator was 1.31 eV off (root mean square), where 0.5 was allowed and predicting no change gives 1.28. The values were 1.0 eV off, and the worst, one each of TiO₂ and ZnO, 2.5 eV. Three changes of channel on silica were 0.95 eV off, against 0.57. Six conduction edges by internal photoemission were from 0.4 eV too low to 1.4 eV too high. These figures are from before hydrogen was tethered to the anions in the melt. The channel's gap, which the barrier for electrons subtracts, is unchecked, as are the density, the permittivity and the bonds.", "properties": {}}, "caveats": ["The barriers rest on the dipoles of the film's faces, which the potential and the assumed amount of hydrogen set, and the standard errors leave that out. The potential feels no long-range field, and nothing keeps a film unpolarised. So a stack's barriers are for the film's middle, between faces whose own can differ by 2 eV. An insulator that is grown on a sheet may meet it quite differently, and its screening of the sheet's gap isn't included.", "A stack has a gap if r²SCAN gives it over 0.3 eV at its one k-point. The others are averaged in, and the mean is unsound if they are the majority.", "By our own rule, a cell is partly crystallised if its cations' strongest Bragg peak is over half a perfect crystal's. Glassy ones have 0.15 to 0.4 of it, and some lie between.", "The hybrid's gaps of these glasses can miss those of real films by about 2 eV either way. Silica's is 9.9 eV against a measured 8.9 (Afanas'ev and Stesmans, 2000).", "The quick quench leaves defects in some films, such as molecules of water, or silicon with under four anions."], "this_stack": {"electron_barrier_ev": 0.338, "hole_barrier_ev": 3.056, "r2scan_gap_at_one_k_point_ev": 1.054}, "mean_of_all_stacks": {"electron_barrier_ev": -0.042, "hole_barrier_ev": 3.437, "percent_with_a_gap": 100.0}, "partly_crystallised": false, "strongest_bragg_peak_of_the_cations": 0.18, "closest_pair_across_without_hydrogen": {"atoms": "Te–O", "angstrom": 3.17}, "hydrogens_on_no_anion": 0, "quench_ps": 15.3, "structure_from_learned_potential": {"lattice_angstrom": [[12.271, 0.0, 0.0], [-6.135, 10.627, 0.0], [0.0, 0.0, 23.84]], "sites_fractional": [["Mo", 0.1609, 0.6585, 0.0706], ["Te", 0.8264, 0.3233, 0.9968], ["Te", 0.828, 0.325, 0.1459], ["Mo", 0.3278, 0.9929, 0.0701], ["Te", 0.9942, 0.6593, 0.9959], ["Te", 0.9945, 0.659, 0.1461], ["Mo", 0.1605, 0.1581, 0.0694], ["Te", 0.8273, 0.8246, 0.9956], ["Te", 0.8277, 0.8257, 0.1468], ["Mo", 0.3271, 0.4935, 0.0695], ["Te", 0.9936, 0.1583, 0.9948], ["Te", 0.9957, 0.1596, 0.1455], ["Mo", 0.4941, 0.8248, 0.0709], ["Te", 0.1597, 0.4924, 0.9942], ["Te", 0.1616, 0.4925, 0.1457], ["Mo", 0.4955, 0.3251, 0.07], ["Te", 0.1601, 0.9906, 0.9947], ["Te", 0.1615, 0.9927, 0.1453], ["Mo", 0.6607, 0.6587, 0.0713], ["Te", 0.3284, 0.3258, 0.9945], ["Te", 0.328, 0.3263, 0.1433], ["Mo", 0.8282, 0.9921, 0.0709], ["Te", 0.4951, 0.6595, 0.9951], ["Te", 0.4927, 0.6573, 0.1463], ["Mo", 0.6596, 0.1576, 0.0711], ["Te", 0.3275, 0.8249, 0.9951], ["Te", 0.3273, 0.8261, 0.1456], ["Mo", 0.8277, 0.4923, 0.0713], ["Te", 0.4948, 0.1584, 0.9946], ["Te", 0.4938, 0.1585, 0.1457], ["Mo", 0.994, 0.8258, 0.0711], ["Te", 0.6622, 0.493, 0.9955], ["Te", 0.6604, 0.4912, 0.1461], ["Mo", 0.9958, 0.326, 0.0706], ["Te", 0.6608, 0.9914, 0.9956], ["Te", 0.6608, 0.9916, 0.1461], ["O", 0.4964, 0.3973, 0.6634], ["Ti", 0.6683, 0.1926, 0.7754], ["O", 0.7019, 0.3228, 0.4603], ["O", 0.3619, 0.4388, 0.5858], ["Ti", 0.4259, 0.6329, 0.7473], ["Ti", 0.2845, 0.0494, 0.5064], ["O", 0.1263, 0.3006, 0.5866], ["O", 0.3331, 0.1716, 0.2528], ["O", 0.8646, 0.5008, 0.5226], ["O", 0.5156, 0.6465, 0.4973], ["O", 0.8658, 0.7604, 0.6842], ["O", 0.1182, 0.9713, 0.6838], ["O", 0.1059, 0.3838, 0.6781], ["O", 0.5958, 0.3701, 0.5671], ["O", 0.9228, 0.6899, 0.4269], ["O", 0.7583, 0.1154, 0.76], ["O", 0.9935, 0.9162, 0.7825], ["O", 0.5216, 0.6911, 0.6017], ["Ti", 0.7653, 0.0518, 0.5917], ["Ti", 0.2481, 0.3174, 0.5244], ["O", 0.3793, 0.5349, 0.68], ["O", 0.7527, 0.4472, 0.6391], ["O", 0.8936, 0.505, 0.8845], ["Sc", 0.8517, 0.302, 0.4857], ["Ti", 0.5953, 0.555, 0.7937], ["Ti", 0.0078, 0.0012, 0.3451], ["Ti", 0.9731, 0.9265, 0.5172], ["Ti", 0.314, 0.7897, 0.4635], ["O", 0.2422, 0.2219, 0.6616], ["Ti", 0.8583, 0.4, 0.6825], ["O", 0.0143, 0.3202, 0.4479], ["Ti", 0.9968, 0.339, 0.6035], ["O", 0.319, 0.7782, 0.6843], ["Ti", 0.8386, 0.8045, 0.7525], ["Ti", 0.8346, 0.0624, 0.71], ["O", 0.2698, 0.1371, 0.7721], ["O", 0.672, 0.6204, 0.5927], ["O", 0.0596, 0.7239, 0.7015], ["Ti", 0.3142, 0.259, 0.4174], ["O", 0.9662, 0.1131, 0.3706], ["O", 0.2489, 0.3653, 0.2719], ["O", 0.6851, 0.5168, 0.485], ["Ti", 0.292, 0.7554, 0.6075], ["Ti", 0.3846, 0.4839, 0.3104], ["O", 0.08, 0.6321, 0.8216], ["O", 0.424, 0.6552, 0.3277], ["O", 0.7845, 0.3112, 0.8212], ["Ti", 0.0211, 0.593, 0.563], ["O", 0.486, 0.8627, 0.4377], ["O", 0.0255, 0.4361, 0.5353], ["O", 0.2799, 0.9036, 0.7797], ["Sc", 0.1889, 0.7287, 0.7505], ["Sc", 0.791, 0.7659, 0.419], ["Ti", 0.7478, 0.526, 0.5662], ["O", 0.4628, 0.1668, 0.5131], ["O", 0.5205, 0.468, 0.2946], ["O", 0.5778, 0.1715, 0.6148], ["Sc", 0.4942, 0.6967, 0.4169], ["O", 0.975, 0.9248, 0.4235], ["O", 0.4821, 0.5984, 0.8142], ["O", 0.1459, 0.7515, 0.5967], ["O", 0.8887, 0.0599, 0.6299], ["O", 0.2046, 0.1707, 0.3515], ["O", 0.9853, 0.487, 0.6268], ["O", 0.5166, 0.1479, 0.8152], ["O", 0.6818, 0.8466, 0.4319], ["O", 0.2545, 0.3567, 0.7461], ["O", 0.2157, 0.8192, 0.4131], ["O", 0.343, 0.9324, 0.5089], ["O", 0.4398, 0.188, 0.7018], ["O", 0.5947, 0.6206, 0.7195], ["Ti", 0.3639, 0.5932, 0.5535], ["O", 0.1328, 0.6504, 0.4974], ["O", 0.392, 0.3405, 0.4894], ["O", 0.8678, 0.2642, 0.6629], ["O", 0.6166, 0.0548, 0.5253], ["O", 0.8134, 0.7859, 0.509], ["Ti", 0.5642, 0.3355, 0.4878], ["Ti", 0.95, 0.4461, 0.8206], ["O", 0.3041, 0.0356, 0.5953], ["Ti", 0.5853, 0.4733, 0.367], ["O", 0.9615, 0.4661, 0.7436], ["O", 0.7772, 0.9074, 0.7375], ["O", 0.4939, 0.387, 0.7754], ["O", 0.5103, 0.7955, 0.7361], ["Ti", 0.5027, 0.9098, 0.6864], ["O", 0.3658, 0.7405, 0.5331], ["Ti", 0.4876, 0.0513, 0.5622], ["O", 0.3681, 0.4273, 0.3791], ["Ti", 0.9801, 0.1606, 0.4436], ["O", 0.2863, 0.1013, 0.4355], ["O", 0.2072, 0.1446, 0.5439], ["O", 0.8556, 0.2179, 0.5602], ["O", 0.0273, 0.9278, 0.5896], ["O", 0.4998, 0.3229, 0.4068], ["O", 0.847, 0.8483, 0.3348], ["O", 0.1687, 0.2427, 0.4537], ["O", 0.6889, 0.3002, 0.7158], ["O", 0.6136, 0.6278, 0.3904], ["O", 0.0035, 0.1265, 0.7338], ["O", 0.7394, 0.4932, 0.3702], ["Ti", 0.1443, 0.4111, 0.7554], ["O", 0.0508, 0.0577, 0.2706], ["Ti", 0.5336, 0.5603, 0.6482], ["Ti", 0.0068, 0.786, 0.6487], ["O", 0.0532, 0.378, 0.8213], ["O", 0.1047, 0.9071, 0.3456], ["Ti", 0.8249, 0.5073, 0.4383], ["O", 0.1124, 0.902, 0.4945], ["O", 0.511, 0.0315, 0.7284], ["O", 0.2462, 0.4701, 0.5022], ["O", 0.4494, 0.9141, 0.6101], ["O", 0.2786, 0.6301, 0.427], ["O", 0.6706, 0.9978, 0.657], ["O", 0.956, 0.0622, 0.5077], ["Ti", 0.1247, 0.5096, 0.4638], ["Ti", 0.2422, 0.3741, 0.6492], ["O", 0.6956, 0.907, 0.5423], ["O", 0.9527, 0.4751, 0.4303], ["Ti", 0.3888, 0.0636, 0.7661], ["Ti", 0.5857, 0.3032, 0.6498], ["Ti", 0.0771, 0.8339, 0.4219], ["O", 0.7585, 0.68, 0.8043], ["O", 0.9168, 0.6598, 0.5925], ["Ti", 0.6455, 0.7319, 0.5449], ["Ti", 0.3747, 0.2861, 0.7277], ["O", 0.2543, 0.5844, 0.7616], ["O", 0.7948, 0.1137, 0.4493], ["Ti", 0.2058, 0.1967, 0.2787], ["Ti", 0.6565, 0.9648, 0.47], ["O", 0.6532, 0.463, 0.8531], ["Ti", 0.188, 0.0694, 0.616], ["O", 0.2504, 0.5857, 0.6059], ["Ti", 0.1007, 0.0538, 0.7443], ["H", 0.4183, 0.2368, 0.2605], ["H", 0.1892, 0.9398, 0.3321], ["H", 0.3559, 0.6732, 0.3273], ["H", 0.8017, 0.8254, 0.3], ["H", 0.8329, 0.4303, 0.904], ["H", 0.616, 0.3737, 0.8453], ["H", 0.0672, 0.6741, 0.8528], ["H", 0.7435, 0.4966, 0.8605]]}, "structure_after_r2scan": {"lattice_angstrom": [[12.271, 0.0, 0.0], [-6.135, 10.627, 0.0], [0.0, 0.0, 23.84]], "sites_fractional": [["Mo", 0.2099, 0.6832, 0.069], ["Te", 0.8784, 0.3492, 0.9965], ["Te", 0.8791, 0.3509, 0.1443], ["Mo", 0.3792, 0.0199, 0.0687], ["Te", 0.0447, 0.6836, 0.9928], ["Te", 0.0456, 0.6848, 0.1453], ["Mo", 0.2103, 0.1826, 0.0686], ["Te", 0.8769, 0.8512, 0.9947], ["Te", 0.8787, 0.8511, 0.1446], ["Mo", 0.379, 0.5208, 0.0687], ["Te", 0.0451, 0.1843, 0.9934], ["Te", 0.0477, 0.1861, 0.1453], ["Mo", 0.5467, 0.8504, 0.0696], ["Te", 0.2118, 0.5182, 0.993], ["Te", 0.213, 0.5194, 0.1449], ["Mo", 0.5476, 0.3506, 0.0692], ["Te", 0.2112, 0.0166, 0.9929], ["Te", 0.2098, 0.0147, 0.1433], ["Mo", 0.7094, 0.6838, 0.0702], ["Te", 0.3795, 0.3515, 0.994], ["Te", 0.3796, 0.3525, 0.1424], ["Mo", 0.8795, 0.0202, 0.0701], ["Te", 0.5459, 0.6852, 0.9932], ["Te", 0.5437, 0.6837, 0.1459], ["Mo", 0.7087, 0.1815, 0.0701], ["Te", 0.3791, 0.8512, 0.9943], ["Te", 0.3781, 0.8515, 0.1438], ["Mo", 0.8799, 0.5202, 0.0697], ["Te", 0.5463, 0.185, 0.9929], ["Te", 0.544, 0.1839, 0.1455], ["Mo", 0.0447, 0.849, 0.0686], ["Te", 0.7128, 0.5198, 0.9952], ["Te", 0.7122, 0.5177, 0.1455], ["Mo", 0.0488, 0.3515, 0.0696], ["Te", 0.7121, 0.0176, 0.9942], ["Te", 0.7116, 0.0171, 0.1457], ["O", 0.4821, 0.3894, 0.6641], ["Ti", 0.6527, 0.1835, 0.7766], ["O", 0.6876, 0.3149, 0.4603], ["O", 0.3506, 0.4341, 0.5864], ["Ti", 0.4181, 0.6284, 0.7469], ["Ti", 0.2698, 0.0412, 0.5072], ["O", 0.114, 0.2966, 0.5876], ["O", 0.3254, 0.1644, 0.2562], ["O", 0.849, 0.4872, 0.5242], ["O", 0.5008, 0.6386, 0.4973], ["O", 0.8518, 0.7536, 0.6835], ["O", 0.1029, 0.9666, 0.6838], ["O", 0.0993, 0.3839, 0.6803], ["O", 0.5794, 0.3608, 0.5668], ["O", 0.9068, 0.6815, 0.428], ["O", 0.7436, 0.1069, 0.7605], ["O", 0.9829, 0.912, 0.7842], ["O", 0.5077, 0.6848, 0.6017], ["Ti", 0.7545, 0.0452, 0.5913], ["Ti", 0.2358, 0.3116, 0.5236], ["O", 0.3657, 0.5292, 0.6799], ["O", 0.7354, 0.4365, 0.6386], ["O", 0.8733, 0.5063, 0.8805], ["Sc", 0.838, 0.2957, 0.4871], ["Ti", 0.5852, 0.5502, 0.7944], ["Ti", 0.9965, 0.9946, 0.3444], ["Ti", 0.9595, 0.9191, 0.5165], ["Ti", 0.2981, 0.7798, 0.4634], ["O", 0.2306, 0.2167, 0.6614], ["Ti", 0.8378, 0.3917, 0.6834], ["O", 0.0008, 0.313, 0.4494], ["Ti", 0.984, 0.3329, 0.6066], ["O", 0.3071, 0.7762, 0.685], ["Ti", 0.83, 0.802, 0.752], ["Ti", 0.8255, 0.0617, 0.71], ["O", 0.257, 0.1305, 0.7726], ["O", 0.6559, 0.6107, 0.592], ["O", 0.0524, 0.7257, 0.7018], ["Ti", 0.2993, 0.2495, 0.4163], ["O", 0.9529, 0.1045, 0.3717], ["O", 0.2387, 0.3555, 0.2718], ["O", 0.6729, 0.5092, 0.4857], ["Ti", 0.2778, 0.7479, 0.6087], ["Ti", 0.3721, 0.4767, 0.31], ["O", 0.0731, 0.6265, 0.8226], ["O", 0.4153, 0.649, 0.3278], ["O", 0.7666, 0.3033, 0.8215], ["Ti", 0.0069, 0.584, 0.5637], ["O", 0.4727, 0.8536, 0.4386], ["O", 0.0158, 0.431, 0.5367], ["O", 0.2653, 0.8969, 0.7816], ["Sc", 0.1776, 0.7237, 0.752], ["Sc", 0.7784, 0.7583, 0.4185], ["Ti", 0.7337, 0.5166, 0.5663], ["O", 0.4483, 0.1575, 0.5124], ["O", 0.5098, 0.4627, 0.2956], ["O", 0.5593, 0.1611, 0.6141], ["Sc", 0.4799, 0.6892, 0.4164], ["O", 0.9629, 0.9176, 0.4259], ["O", 0.4718, 0.5937, 0.8141], ["O", 0.1308, 0.7423, 0.597], ["O", 0.8792, 0.0567, 0.6303], ["O", 0.1922, 0.1654, 0.3515], ["O", 0.969, 0.478, 0.6282], ["O", 0.5003, 0.1399, 0.8152], ["O", 0.6697, 0.8394, 0.4325], ["O", 0.2488, 0.3499, 0.748], ["O", 0.2027, 0.8123, 0.4136], ["O", 0.3302, 0.9246, 0.5093], ["O", 0.4223, 0.1776, 0.7009], ["O", 0.5792, 0.6114, 0.719], ["Ti", 0.3517, 0.5885, 0.5537], ["O", 0.1172, 0.643, 0.4973], ["O", 0.3793, 0.3341, 0.4904], ["O", 0.8615, 0.2594, 0.668], ["O", 0.606, 0.0483, 0.5255], ["O", 0.8002, 0.7786, 0.5094], ["Ti", 0.5484, 0.3269, 0.4884], ["Ti", 0.9296, 0.4445, 0.8187], ["O", 0.288, 0.0254, 0.5951], ["Ti", 0.5702, 0.4655, 0.3677], ["O", 0.9255, 0.4772, 0.7444], ["O", 0.7684, 0.9041, 0.7354], ["O", 0.4883, 0.3815, 0.7747], ["O", 0.502, 0.7911, 0.7342], ["Ti", 0.4918, 0.9049, 0.6856], ["O", 0.3508, 0.7329, 0.5334], ["Ti", 0.4739, 0.0408, 0.5607], ["O", 0.3559, 0.4215, 0.3792], ["Ti", 0.9648, 0.1522, 0.4442], ["O", 0.2697, 0.0931, 0.4362], ["O", 0.1925, 0.136, 0.5437], ["O", 0.8423, 0.215, 0.563], ["O", 0.015, 0.92, 0.5894], ["O", 0.4838, 0.3142, 0.4078], ["O", 0.8363, 0.8392, 0.3359], ["O", 0.1555, 0.2357, 0.4542], ["O", 0.6695, 0.2868, 0.715], ["O", 0.6007, 0.6201, 0.3919], ["O", 0.9949, 0.1252, 0.7342], ["O", 0.7246, 0.4846, 0.3709], ["Ti", 0.1399, 0.4074, 0.7563], ["O", 0.0393, 0.0479, 0.2717], ["Ti", 0.5188, 0.5523, 0.6476], ["Ti", 0.9939, 0.7804, 0.6484], ["O", 0.0303, 0.3723, 0.814], ["O", 0.0916, 0.9001, 0.3477], ["Ti", 0.8083, 0.4972, 0.4385], ["O", 0.0996, 0.8922, 0.4956], ["O", 0.4966, 0.0238, 0.7283], ["O", 0.2341, 0.4636, 0.5028], ["O", 0.4379, 0.9046, 0.609], ["O", 0.2659, 0.6227, 0.4284], ["O", 0.6605, 0.997, 0.6562], ["O", 0.9407, 0.0548, 0.5087], ["Ti", 0.1092, 0.5005, 0.4649], ["Ti", 0.2314, 0.3678, 0.6487], ["O", 0.6818, 0.899, 0.5422], ["O", 0.9387, 0.4672, 0.4318], ["Ti", 0.3741, 0.0558, 0.766], ["Ti", 0.5671, 0.2913, 0.6501], ["Ti", 0.0625, 0.8248, 0.4232], ["O", 0.7477, 0.6766, 0.8026], ["O", 0.9017, 0.6508, 0.5924], ["Ti", 0.6316, 0.7242, 0.5446], ["Ti", 0.3637, 0.2815, 0.7292], ["O", 0.2461, 0.5804, 0.7618], ["O", 0.7823, 0.1076, 0.4505], ["Ti", 0.1962, 0.1881, 0.2775], ["Ti", 0.643, 0.9564, 0.4697], ["O", 0.6389, 0.4621, 0.8556], ["Ti", 0.1747, 0.0634, 0.6162], ["O", 0.2369, 0.5802, 0.6068], ["Ti", 0.0881, 0.0486, 0.7452], ["H", 0.4132, 0.2275, 0.2589], ["H", 0.1743, 0.9294, 0.3324], ["H", 0.3603, 0.6812, 0.3183], ["H", 0.7962, 0.8086, 0.3001], ["H", 0.8283, 0.437, 0.9063], ["H", 0.6005, 0.3724, 0.8488], ["H", 0.0629, 0.6691, 0.8544], ["H", 0.73, 0.4941, 0.8633]]}, "definitions": "The barrier for holes is the channel's valence edge less the insulator's, and that for electrons is the insulator's conduction edge less the channel's. By our own rule, the glass's valence edge passes over one filled level for every 20 anions, which in oxides usually puts it 0.2 to 0.7 eV under the highest, and with nitrogen can put it further. Its conduction edge passes over up to as many empty levels that are spread over fewer than ten atoms.", "run_times": ["r²SCAN and HSE06 on the channel in our DFT code, 2 runs (3 to 12 atoms): 17 to 235 s each on 16 vCPUs (AMD EPYC, Intel Xeon).", "melt, quench and vibrations of the glass with PET-MAD, 6 runs (106 atoms): 1,578 to 1,669 s each on 4 vCPUs (AMD EPYC).", "r²SCAN relaxation of the glass in our DFT code, 6 runs (106 atoms): 140 to 824 s each on 16 vCPUs (AMD EPYC, Intel Xeon).", "levels of the glass in our DFT code, once with HSE06 and twice with dielectric-dependent PBE0, 6 runs (106 atoms): 296 to 1,146 s each on 16 vCPUs (AMD EPYC, Intel Xeon).", "melt and quench of the film with PET-MAD, 16 runs (142 atoms): 2,357 to 2,629 s each on 4 vCPUs (AMD EPYC).", "relaxation of the sheet on the film with PET-MAD and D3, 16 runs (178 atoms): 310 to 706 s each on 4 vCPUs (AMD EPYC, Intel Xeon).", "r²SCAN+rVV10 relaxation of the stack in our DFT code, 16 runs (178 atoms): 113 to 426 s each on 16 vCPUs (AMD EPYC, Intel Xeon)."]}